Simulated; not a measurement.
{"formula": "SiB6", "space_group": "Pm-3m", "property": "relaxed structure and ground state", "method": {"name": "PBE", "program": "dft", "in_general": "The crystal is relaxed with density functional theory in a plane-wave PAW code, using PBE, a GGA functional, with spin. DFT starts from a learned potential's guess (PET-MAD or PET-OMat) where that lies near the starting structure, and from the starting structure too where the guess goes far. A few collinear magnetic orders are tried wherever a moment survives, and the relaxation keeps the starting symmetry unless such an order lowers it. All this is at 0 K, for perfectly ordered crystals, without zero-point energy, spin–orbit coupling, a Hubbard U or long-range dispersion forces."}, "caution": "Some of these results are doubtful; see the notes after them.", "values": {"volume_Å3_per_atom": 10.08, "density_g_per_cm3": 2.19, "formation_energy_eV_per_atom": 0.455, "band_gap_eV": 0.06, "least_direct_gap_eV": 0.67, "magnetic_order": "none"}, "structure": {"cell": {"a": 4.133}, "sites": [["Si", "1a", 0, 0, 0], ["B", "6f", 0.2002, 0.5, 0.5]], "relaxed_in": "PBE", "starting_structure": "a calculated one from the Materials Project", "before_relaxation": {"space_group": "Pm-3m", "cell": {"a": 4.134}, "sites": [["Si", "1a", 0, 0, 0], ["B", "6f", 0.2, 0.5, 0.5]]}}, "notes_on_the_results": {"notes": ["Relaxed SiB₆: space group Pm-3m, 7 atoms in the primitive cell, 10.08 Å³ per atom, 2.19 g/cm³", "Neighbours: Si has 24 B at 3.04 Å. B has 5 B (1 at 1.65 and 4 at 1.75 Å).", "Formation energy: 0.455 eV per atom, from Si (space group Fd-3m) and α-rhombohedral B (space group R-3m).", "Magnetism: no moments survive from a start with parallel spins.", "Band gap (PBE): 0.06 eV, indirect, from X to M. The least direct gap is 0.67 eV, at X."], "on_the_method": {"caveats": ["This cubic structure comes from an early report, and calculations find it mechanically unstable. Real SiB₆ is a far larger, disordered orthorhombic crystal."]}}, "run_times": {"this_calculation": ["The learned potential PET-MAD, first guess at the structure, which DFT may not use (7 atoms): 17 s on 4 vCPUs (AMD EPYC).", "PBE single point, 3 runs (7 atoms): from 4 s (128 k-points, spin-polarised) to 5 s (500 k-points, spin-polarised, light settings) on 4 vCPUs (Intel Xeon), summing to 13 s.", "PBE relaxation, 3 runs (7 atoms): from 4 s (9×9×9 k-mesh, 4 steps) to 6 s (1,372 k-points, 4 steps) on 4 vCPUs (Intel Xeon), summing to 15 s.", "PBE single point with band energies, 3 runs (7 atoms, 686 k-points): from 5 s (bands at 16 k-points) to 7 s (bands at 119 k-points) on 4 vCPUs (Intel Xeon), summing to 18 s.", "Together these used 4.2 vCPU-minutes."]}}